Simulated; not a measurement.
{"formula": "SnNb2O6", "space_group": "C2/c", "property": "relaxed structure and ground state", "method": {"name": "PBE0", "program": "dft", "in_general": "The crystal is relaxed with density functional theory in a plane-wave PAW code, using PBE0, a hybrid functional with a quarter of exact exchange, with spin. DFT starts from a learned potential's guess (PET-MAD or PET-OMat) where that lies near the starting structure, and from the starting structure too where the guess goes far. A few collinear magnetic orders are tried wherever a moment survives, and the relaxation keeps the starting symmetry unless such an order lowers it. All this is at 0 K, for perfectly ordered crystals, without zero-point energy, spin–orbit coupling, a Hubbard U or long-range dispersion forces. Here r²SCAN relaxes each crystal first and searches its magnetic orders. PBE0 then relaxes it again on a coarser k-mesh, and its energy is corrected to the usual mesh by the change that r²SCAN shows between the two. In HSE06, where we tested it, that leaves an error of about 2 meV per atom in an insulator, and up to 20 in a metal. Where both functionals give a crystal no moments and a gap of over 0.15 eV, and r²SCAN shows that the coarser mesh displaces its structure, that is corrected in the same way.", "caveats": ["Here k is in the reciprocal axes of the conventional cell. PBE0 is meant for wide gaps. In our tests, those that it put under 5 eV were 0.5 eV too wide on average, though ZnO's and AgCl's were a little too narrow."]}, "structure": {"cell": {"a": 17.134, "b": 4.876, "c": 5.589, "beta": 91.6}, "sites": [["Sn", "4e", 0, 0.227, 0.25], ["Nb", "8f", 0.1702, 0.2416, 0.6746], ["O", "8f", 0.0736, 0.0818, 0.5952], ["O", "8f", 0.1438, 0.463, 0.9221], ["O", "8f", 0.2192, 0.0578, 0.3526]], "relaxed_in": "PBE0", "starting_structure": "a measured one from the Crystallography Open Database", "before_relaxation": {"space_group": "C2/c", "cell": {"a": 17.093, "b": 4.877, "c": 5.558, "beta": 90.85}, "sites": [["Sn", "4e", 0, 0.2405, 0.25], ["Nb", "8f", 0.1699, 0.2419, 0.6723], ["O", "8f", 0.0731, 0.0799, 0.5987], ["O", "8f", 0.1426, 0.4581, 0.9308], ["O", "8f", 0.2192, 0.0632, 0.3527]]}}, "values": {"volume_Å3_per_atom": 12.97, "density_g_per_cm3": 5.7, "formation_energy_eV_per_atom": -2.451, "band_gap_eV": 3.37, "least_direct_gap_eV": 3.5, "magnetic_order": "none"}, "measured": ["Measured at an unlisted temperature: a = 17.093 Å, b = 4.877 Å, c = 5.558 Å and β = 90.85° (Ercit and Černý, The Canadian Mineralogist 26, 899, 1988; COD 9004194). The relaxed volume is 0.8% larger. In the measured cell, the relaxed fractional coordinates put every atom within 0.07 Å of its measured place."], "notes_on_the_results": {"notes": ["Relaxed SnNb₂O₆: space group C2/c, 18 atoms in the primitive cell, 12.97 Å³ per atom, 5.70 g/cm³", "Neighbours: Sn has 4 O (2 at 2.16 and 2 at 2.38 Å) [SnO₄, all to one side, with angles of 77, 79, 92 and 145°]. Nb has 6 O at 1.82 to 2.20 Å [NbO₆ octahedron, uneven bonds, angles 77 to 101°]. O1 has 1 Nb at 1.87 Å and 2 Sn at 2.16 and 2.38 Å. O2 has 2 Nb at 1.82 and 2.06 Å (152° apart). O3 has 3 Nb (1 at 1.94, 1 at 2.14 and 1 at 2.20 Å). The shortest Nb–Nb distance is 3.41 Å, Sn–Sn 3.57 Å and Sn–Nb 3.71 Å.", "Formation energy: −2.451 eV per atom, from grey Sn (space group Fd-3m), bcc Nb (space group Im-3m) and O₂ molecules.", "Magnetism: no moments.", "r²SCAN had relaxed the crystal to 13.03 Å³ per atom.", "Band gap (PBE0): 3.37 eV, indirect, from the zone-boundary point k = (1, 0, 0) to a point near k = (0.99, 0.27, −0.15). The least direct gap is 3.50 eV, at a point near k = (0.98, 0.22, 0.06). On this structure r²SCAN's gap is 2.08 eV, and its least direct gap is 2.18 eV. Here k is in the reciprocal axes of the conventional cell. PBE0 is meant for wide gaps. In our tests, those that it put under 5 eV were 0.5 eV too wide on average, though ZnO's and AgCl's were a little too narrow."]}, "run_times": {"this_calculation": ["r²SCAN single point (18 atoms, 36 k-points, spin-polarised): 3 s on one H100 GPU.", "r²SCAN single point, 2 runs (18 atoms): 7 s (25 k-points) and 18 s (196 k-points) on 4 vCPUs (Intel Xeon).", "r²SCAN single point (18 atoms, 196 k-points): 8 s on 16 vCPUs (AMD EPYC).", "r²SCAN relaxation (18 atoms, 36 k-points, 7 steps): 15 s on 4 vCPUs (AMD EPYC 9R45).", "PBE0 relaxation (18 atoms, 25 k-points, 6 steps): 39 s on 16 vCPUs (AMD EPYC).", "r²SCAN single point with band energies (18 atoms, 36 k-points, bands at 94 k-points): 9 s on 16 vCPUs (Intel Xeon).", "r²SCAN single point with band energies (18 atoms, 36 k-points, bands at 38 k-points): 17 s on 4 vCPUs (Intel Xeon).", "PBE0 single point with band energies (18 atoms, 36 k-points, bands at 3 k-points): 33 s on 16 vCPUs (Intel Xeon).", "Together these used 28 vCPU-minutes and 3 s of an H100."]}}